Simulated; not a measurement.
{"formula": "K3Cu2MgCl9", "space_group": "P-3m1", "property": "refractive index and optical absorption", "method": {"name": "r²SCAN by independent particles, moved to HSE06's gap, without excitons, local fields, phonons or spin–orbit coupling", "program": "dft", "known_error": "We have no test on magnets, and in our tests on 54 other crystals with direct gaps over 1.2 eV, it missed the refractive index measured below the gap by 3% on average."}, "notes": ["The onsets share the error of HSE06's gap. In our tests on 44 magnetic insulators of 3d metals, HSE06 missed the measured gap, mostly an edge of absorption, by 0.7 eV on average, and was usually too wide.", "The remaining notes are on the crystal's structure and ground state.", "r²SCAN can choose the wrong magnetic order, or give one to a crystal that really has none."], "caution": "Some of these results are doubtful; see the notes after them.", "structure": {"cell": {"a": 6.887, "c": 8.447}, "sites": [["K", "1a", 0, 0, 0], ["K", "2d", "1/3", "2/3", 0.3359], ["Cu", "2d", "1/3", "2/3", 0.8398], ["Mg", "1b", 0, 0, 0.5], ["Cl", "3e", 0.5, 0, 0], ["Cl", "6i", 0.1687, 0.8313, 0.6715]], "relaxed_in": "r²SCAN", "starting_structure": "a calculated one from the Alexandria database"}, "values": {"refractive_index_at_long_wavelengths": 2.77, "electronic_permittivity": 7.68, "refractive_index_at_589_nm": 0.72, "refractive_index_at_589_nm_by_polarisation": {"across c": 0.59, "along c": 1.02}, "birefringence_at_long_wavelengths": 0.604, "birefringence_at_589_nm": 1.202, "abbe_number": null, "onset_of_direct_absorption_at_1_per_μm_eV": 1.07, "onset_above_band_gap_eV": 0.0, "onset_of_direct_absorption_at_10_per_μm_eV": 1.29, "direct_absorption_at_589_nm_per_μm": 38, "efficiency_of_an_ideal_solar_cell_0.5_μm_thick_by_direct_absorption_percent": 32.0}, "ground_state": {"method": "r²SCAN", "program": "dft", "energy_above_hull_meV_per_atom": 49, "magnetic_order": "antiferromagnetic", "kind_of_order_is_decided_in_this_method": false}, "notes_on_the_results": {"notes": ["Every transition is moved up by 0.86 eV, which makes the least direct gap 1.07 eV, as in HSE06. That is also its band gap.", "The transition across r²SCAN's least direct gap is weak: its Kane energy 2|p|²/m is 0.22 eV, as a mean over polarisations (0.17 across c and 0.33 along c). No transition at that point up to 3.0 eV higher has a mean Kane energy of 1 eV.", "Some polarisation reaches 1 per μm at 1.07 eV, and at 1.20 eV all of them do, a spread of 0.13 eV.", "Up to 8 eV, the mean ε₂, smoothed by 0.1 eV, has peaks of 17 at 1.4 eV and 0.61 at 4.5 eV.", "Light of 589 nm lies above the direct gap, so the index there is the real part of a complex one, which we haven't tested and which can change fast with the wavelength. The mean index doesn't rise from 656 nm to 486, where it is 2.25 and 0.82, so it has no Abbe number.", "Sunlight (AM1.5G) offers 44.8 mA/cm² above the band gap of 1.07 eV, of which a film 500 nm thick on a mirror, with no reflection at its front, absorbs 44.6. With only the radiative loss of a perfect absorber with that gap, a film's efficiency would be 32.0%. That is as uncertain as the absorption near the edge.", "The shift exceeds the gap that it corrects, so the strength of the absorption near the edge is uncertain. Where that absorption is strong, the index is uncertain too, even at long wavelengths. In a magnet one shift for all transitions is crude, and those within an ion's own shell, which colour many such crystals, are missing. Its magnetic order, with its orbitals, has less symmetry than the given structure, and so adds to any difference between polarisations. Domains, or warmth, would average that part out.", "The order of its spins splits polarisations that the given structure makes alike, so the spread of the onsets is unsure, and the birefringence may owe something to that order.", "The remaining notes are on the crystal's structure and ground state.", "The magnetic order is undecided, since the states that were compared may fill their orbitals differently.", "In its magnetic order, a distortion strains the crystal by up to 1.1% and shifts atoms by up to 0.06 Å, which is averaged out in the structure that is given.", "Without a U, the gap in r²SCAN of a compound with moments on an open d shell can be several times too narrow."]}, "run_times": {"this_property": ["HSE06 single point with band energies (30 atoms, 12 k-points, bands at 8 k-points, spin-polarised): 80 s on 32 vCPUs (Intel Xeon).", "r²SCAN single point with independent-particle optics (30 atoms, 72 k-points, 36-point k-mesh for the optics, 266 bands, k·p interpolation between the k-points, spin-polarised): 3.6 min on 16 vCPUs (Intel Xeon).", "r²SCAN single point with independent-particle optics (30 atoms, 72 k-points, 1 k-point for the optics, 37 empty bands, spin-polarised): 62 s on 16 vCPUs (Intel Xeon).", "Together these used 1.9 vCPU-hours."]}}